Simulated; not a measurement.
{"formula": "AlPO4", "space_group": "P2_1", "property": "relaxed structure and formation energy", "method": {"name": "r²SCAN", "program": "dft", "known_error": "On oxides and halides in our tests, it missed measured formation enthalpies by 0.07 eV per atom and volumes by 1% on average. Its competing phases and elements may have used any of our builds. Put on one zero, their energies agreed within 0.13 meV per atom in nine of ten, but about one magnetic run in fifty ended in another state."}, "notes": ["A learned potential took the relaxation's first steps, and DFT finished it. No distortion of lower symmetry was looked for, except any that an order of spins or orbitals brings, so the crystal may be unstable against one.", "The hull is built from a list of measured and predicted phases of these elements, in the same method. Most of those were relaxed by a learned potential and then loosely by DFT, which in a few left the potential's cell as it was.", "A label such as O1 counts that element's sites, in the structure's order.", "The formation energy is relative to fcc Al, black P (measured enthalpies usually start from red P or else from white P, which lies higher) and O₂ molecules.", "A real form can lie above another if it is made at high pressure or temperature. DFT can also misrank two forms, as r²SCAN puts rutile above anatase, and hcp Co above bcc.", "The gap in r²SCAN is typically 20 to 30% too narrow, by our tests."], "caution": "Some of these results are doubtful; see the notes after them.", "values": {"formation_energy_eV_per_atom": -2.85, "energy_above_hull_meV_per_atom": 10, "cohesive_energy_eV_per_atom": 5.91, "band_gap_eV": 6.28, "gap_is_direct": false, "least_direct_gap_eV": 6.29, "density_g_per_cm3": 2.2, "volume_Å3_per_atom": 15.35, "magnetic_order": "none", "dimensions_of_bonding": 3, "is_polar": true, "nearest_neighbours_Å": {"P–O": 1.52, "Al–O": 1.72}, "neighbours": {"Al": "4 O (1 at 1.72 and 3 at 1.74 Å) [AlO₄ tetrahedron]", "P": "4 O (1 at 1.52 and 3 at 1.53 Å)", "O1": "1 P at 1.53 Å and 1 Al at 1.74 Å (P–O–Al 144°)", "O2": "1 P at 1.53 Å and 1 Al at 1.74 Å (P–O–Al 144°)", "O3": "1 P at 1.52 Å and 1 Al at 1.72 Å (P–O–Al 173°)", "O4": "1 P at 1.53 Å and 1 Al at 1.74 Å (P–O–Al 143°)"}, "lowest_mixture_of_other_formulas": [{"formula": "AlP3O9", "space_group": "P2_1/c", "share_of_atoms": 0.542, "formation_energy_eV_per_atom": -2.554, "structure_is_from": "the Materials Project"}, {"formula": "Al3O3(PO4)", "space_group": "R3m", "share_of_atoms": 0.458, "formation_energy_eV_per_atom": -3.046, "structure_is_by_analogy": true}], "energy_above_that_mixture_meV_per_atom": -71}, "measured": ["Measured at 473 K: a = 5.075 Å, b = 8.301 Å, c = 5.080 Å and β = 119.63° (Graetsch, Acta Crystallographica C, 2002; COD 2012413). That crystal was hot, and may have another form when cold. The relaxed one has no thermal expansion. The relaxed volume is 1.0% smaller. In the measured cell, the relaxed fractional coordinates put the farthest atom 0.74 Å from its measured place. One P atom's 4 nearest O in the measured crystal lie at a mean of 1.47 Å, and in the relaxed one the same atoms lie at a mean of 1.53 Å. One Al atom's 4 nearest O in the measured crystal lie at a mean of 1.67 Å, and in the relaxed one the same atoms lie at a mean of 1.74 Å. Either the calculation or the measurement may be at fault, since published coordinates are often much less sure than the cell.", "Measured on AlPO4 (rhombohedral): density 2.56 g/cm³ (298 K).", "Measured on AlPO4 (berlinite, P3121): density 2.57 g/cm³.", "Measured on AlPO4 (berlinite, P3121): density 2.618 g/cm³ (calculated from X-ray cell).", "Measured on AlPO4 (phase not stated): formation enthalpy -1733.8 kJ/mol (single crystal, 298 K).", "Measured on AlPO4 (phase not stated): formation enthalpy -1733.8 kJ/mol, or -2.9949 eV/atom (single crystal, 298 K).", "Measured on AlPO4 (phase not stated): formation enthalpy -1733 kJ/mol (298 K).", "Measured on AlPO4 (phase not stated): optical gap 8.1 eV.", "Measured on AlPO4 (P3121): volume 12.86 Å³/atom (diffraction).", "Measured on AlPO4 (P3121): volume 12.89 Å³/atom (diffraction)."], "structure": {"cell": {"a": 5.091, "b": 8.316, "c": 4.984, "beta": 119.2}, "sites": [["Al", "2a", 0.1709, 0, 0.4251], ["P", "2a", 0.1738, 0.3741, 0.247], ["O", "2a", -0.0557, 0.3855, 0.9057], ["O", "2a", 0.0805, 0.482, 0.4346], ["O", "2a", 0.1923, 0.2005, 0.3494], ["O", "2a", 0.52, 0.9296, 0.7043]], "relaxed_in": "r²SCAN", "before_relaxation": {"source": "a measured one from the Crystallography Open Database", "space_group": "P2_1", "cell": {"a": 5.075, "b": 8.301, "c": 5.08, "beta": 119.63}, "sites": [["Al", "2a", 0.1361, 0, 0.3539], ["P", "2a", 0.1982, 0.3746, 0.3137], ["O", "2a", 0.049, 0.4212, 0.993], ["O", "2a", 0.059, 0.4622, 0.465], ["O", "2a", 0.1673, 0.1996, 0.3346], ["O", "2a", 0.478, 0.9149, 0.545]]}}, "notes_on_the_results": {"notes": ["The crystal's relaxation moved far from the starting structure.", "Through its 4 O, Al shares corners with 4 P. Through its 4 O, P shares corners with 4 Al.", "Without a learned potential's first steps, DFT ends in a similar structure, which isn't clearly lower.", "The crystal lies 10 meV per atom above another structure of this formula, a measured one (COD 9010367) in space group P3_121. That structure has a formation energy of −2.860 eV per atom and 12.9 Å³ per atom, and is listed with 18 atoms in its primitive cell. On its own mesh of k-points, that structure's gap is 6.5 eV in r²SCAN.", "The relaxed crystal is itself among the listed phases, one from the Materials Project, and the Materials Project or the COD lists a sample in its space group.", "No moments survive from a start with parallel spins.", "The band gap is indirect, from the zone-boundary point k = (0.5, 0, 0) to Γ. The least direct gap lies at Γ. Here k is in the reciprocal axes of the conventional cell."]}, "run_times": {"relaxation_and_ground_state": ["The learned potential PET-MAD, first guess at the structure, which DFT may not use (12 atoms): 12 s on 4 vCPUs (Intel Xeon).", "r²SCAN single point, 4 runs (12 atoms): from 15 s (48 k-points, spin-polarised) to 27 s (216 k-points) on 4 vCPUs (Intel Xeon), summing to 84 s.", "r²SCAN relaxation, 3 runs (12 atoms): from 10 s (48 k-points, 2 steps) to 17 s (32 k-points, 15 steps) on 4 vCPUs (Intel Xeon), summing to 44 s.", "r²SCAN single point with band energies, 2 runs (12 atoms, 48 k-points): 7 s (bands at 21 k-points) and 15 s (bands at 125 k-points) on 4 vCPUs (AMD EPYC 9R45).", "Together these used 11 vCPU-minutes."]}}